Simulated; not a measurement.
{"series": "A vacancy on O's site in MgO, at each charge, as a scatterer of heat", "what_changes": "the charge", "about": "These values are gathered from the members' own records, and the series may have further members that aren't given here. A pair of members is compared in the methods that have both. The methods disagree on it if two put it in opposite orders, each by more than any stated margin, and it's otherwise too close to tell if one is within that margin. Signs are counted likewise. A percentage is null where the mean size is within the margin. Agreement between methods doesn't show that they're right.", "quantities": [{"quantity": "the thermal resistivity that 1e20 defects per cm³ add at 300 K, in m K/kW", "methods_and_checks": ["Each value is from VASP's force constants in that method, our T-matrix for one defect, and phono3py's Boltzmann equation, with our own sum over the three lowest branches. HSE06 and PBEsol take part of their force constants from r²SCAN, so the three aren't independent. Scattering by free carriers is left out, and for dopants that give them the measured added resistivity is typically four times r²SCAN's. For other impurities r²SCAN's is typically off by a factor of 1.6, either way. Both missed our pass mark of 1.5. Defects nearly always lower the conductivity, so the tally of signs says little here."], "members": [{"member": "a charge of +2", "r²SCAN": 5.59, "HSE06": 5.46, "PBEsol": 6.11}, {"member": "a charge of 0", "r²SCAN": 1.58, "HSE06": 1.6, "PBEsol": 1.74}], "agreement": {"all methods": {"on_each_member's_sign": {"agree": 2, "disagree": 0}, "on_each_pair's_order": {"agree": 1, "disagree": 0}}, "HSE06 against r²SCAN": {"on_each_member's_sign": {"agree": 2, "disagree": 0}, "on_each_pair's_order": {"agree": 1, "disagree": 0}, "mean_difference": -0.055, "mean_absolute_difference_as_percent_of_the_mean_size": 2.1, "mean_absolute_difference_in_changes_between_members_as_percent_of_their_mean_size": 3.7}, "PBEsol against r²SCAN": {"on_each_member's_sign": {"agree": 2, "disagree": 0}, "on_each_pair's_order": {"agree": 1, "disagree": 0}, "mean_difference": 0.34, "mean_absolute_difference_as_percent_of_the_mean_size": 9.5, "mean_absolute_difference_in_changes_between_members_as_percent_of_their_mean_size": 9.0}}}, {"quantity": "the fall in the conductivity, as a mean over directions, at 300 K with 1e20 defects per cm³, in per cent", "methods_and_checks": ["Each value is from VASP's force constants in that method, our T-matrix for one defect, and phono3py's Boltzmann equation, with our own sum over the three lowest branches. HSE06 and PBEsol take part of their force constants from r²SCAN, so the three aren't independent. Scattering by free carriers is left out, and for dopants that give them the measured added resistivity is typically four times r²SCAN's. For other impurities r²SCAN's is typically off by a factor of 1.6, either way. Both missed our pass mark of 1.5. Defects nearly always lower the conductivity, so the tally of signs says little here."], "members": [{"member": "a charge of +2", "r²SCAN": 22.0, "HSE06": 21.9, "PBEsol": 23.6}, {"member": "a charge of 0", "r²SCAN": 7.4, "HSE06": 7.6, "PBEsol": 8.1}], "agreement": {"margin": 1.0, "all methods": {"on_each_member's_sign": {"agree": 2, "disagree": 0}, "on_each_pair's_order": {"agree": 1, "disagree": 0}}, "HSE06 against r²SCAN": {"on_each_member's_sign": {"agree": 2, "disagree": 0}, "on_each_pair's_order": {"agree": 1, "disagree": 0}, "mean_difference": 0.05, "mean_absolute_difference_as_percent_of_the_mean_size": 1.0, "mean_absolute_difference_in_changes_between_members_as_percent_of_their_mean_size": 2.1}, "PBEsol against r²SCAN": {"on_each_member's_sign": {"agree": 2, "disagree": 0}, "on_each_pair's_order": {"agree": 1, "disagree": 0}, "mean_difference": 1.15, "mean_absolute_difference_as_percent_of_the_mean_size": 7.8, "mean_absolute_difference_in_changes_between_members_as_percent_of_their_mean_size": 6.2}}}]}